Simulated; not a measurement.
{"series": "A molecule breaks one of a surface atom's bonds (the etchant: HF; the surface: amorphous SiO₂ with 4.1 OH per nm²; the site: 2; the bond: to OH; the atom's end groups: (OH)₂; the atom's bonds to the solid: 2)", "what_changes": "the proton's relay", "about": "These values are gathered from the members' own records, and the series may have further members that aren't given here. A pair of members is compared in the methods that have both. The methods disagree on it if two put it in opposite orders, each by more than any stated margin, and it's otherwise too close to tell if one is within that margin. Signs are counted likewise. A percentage is null where the mean size is within the margin. Agreement between methods doesn't show that they're right.", "quantities": [{"quantity": "the barrier from the lowest earlier minimum on the surface to the saddle, in eV", "methods_and_checks": ["Plane-wave PAW DFT on slabs in the DFT code, with no zero-point terms. A learned potential proposed the structures, r²SCAN+rVV10 converged them, and any other method is a single point on those. Where 17 saddles from the same search were set against experiments, mostly for small molecules on silicon and metals, r²SCAN+rVV10's energy from the gas was off by 0.38 eV on average (70% of their mean size), and too low in 16. Against seven measured activation energies of eliminations from silanes, halodisilanes and germanes in the gas, r²SCAN+rVV10 with zero-point terms was off by 0.18 eV on average (8%), and missed our mark on the changes between like reactions (0.28 eV off, or about 100% of their mean size). On those molecules ωB97M-V (7%) and CCSD(T) (5%) met our marks. The highest step of one atom's removal didn't predict the measured activation energies of eight whole etches of Si and SiO₂, and missed our mark. Three of those, all by halogens or their atoms, had a stage for which no path to a stable product was found, and the other five were off by 0.8 eV on average (about 80%). RPBE has no dispersion term, so can put a state that dispersion binds, as it does a large adsorbed molecule, far too high. The methods' agreement is therefore also counted without it. A value “on a cluster” is a hybrid's on the slab, corrected to the named method on a cluster that is cut from it, and so isn't independent of that hybrid's."], "members": [{"member": "HF", "note": "Its own record lists a doubt. It counts from an adsorbed form off the path, and 0.55 eV of it in r²SCAN+rVV10 is only the rise from there to the path's start.", "r²SCAN+rVV10": 0.84, "CCSD(T) on a cluster": 1.11, "HSE06-D3(BJ)": 0.94, "rev-vdW-DF2": 0.83, "RPBE": 0.94, "ωB97M-V": 0.97}, {"member": "H₂O", "note": "Its own record lists a doubt.", "r²SCAN+rVV10": 0.58, "CCSD(T) on a cluster": 0.74, "HSE06-D3(BJ)": 0.77, "rev-vdW-DF2": 0.74, "RPBE": 1.05, "ωB97M-V": 0.66}, {"member": "NH₃", "note": "Its own record lists a doubt. It counts from an adsorbed form off the path, in which one gas lies 5.7 Å from the nearest of the surface's reacting atoms, and 0.21 eV of it in r²SCAN+rVV10 is only the rise from there to the path's start. In its adsorbed complex a proton is shared or has passed to a base.", "r²SCAN+rVV10": 0.69, "CCSD(T) on a cluster": 0.61, "HSE06-D3(BJ)": 0.86, "rev-vdW-DF2": 0.92, "RPBE": 1.19, "ωB97M-V": 0.61}, {"member": "a group of the surface", "note": "Its own record lists a doubt.", "r²SCAN+rVV10": 0.84, "CCSD(T) on a cluster": 1.09, "HSE06-D3(BJ)": 0.99, "rev-vdW-DF2": 0.87, "RPBE": 1.06, "ωB97M-V": 0.98}, {"member": "none", "note": "Its own record lists a doubt.", "r²SCAN+rVV10": 0.99, "CCSD(T) on a cluster": 1.17, "HSE06-D3(BJ)": 1.11, "rev-vdW-DF2": 0.99, "RPBE": 1.12, "ωB97M-V": 1.05}], "agreement": {"margin": 0.03, "all methods but CCSD(T) on a cluster and RPBE": {"on_each_member's_sign": {"agree": 5, "disagree": 0}, "on_each_pair's_order": {"agree": 6, "disagree": 3, "too_close_to_tell": 1}}, "all methods": {"on_each_member's_sign": {"agree": 5, "disagree": 0}, "on_each_pair's_order": {"agree": 3, "disagree": 5, "too_close_to_tell": 2}}, "HSE06-D3(BJ) against r²SCAN+rVV10": {"on_each_member's_sign": {"agree": 5, "disagree": 0}, "on_each_pair's_order": {"agree": 9, "disagree": 0, "too_close_to_tell": 1}, "mean_difference": 0.146, "mean_absolute_difference_as_percent_of_the_mean_size": 18.5, "mean_absolute_difference_in_changes_between_members_as_percent_of_their_mean_size": 23.7}, "rev-vdW-DF2 against r²SCAN+rVV10": {"on_each_member's_sign": {"agree": 5, "disagree": 0}, "on_each_pair's_order": {"agree": 7, "disagree": 2, "too_close_to_tell": 1}, "mean_difference": 0.082, "mean_absolute_difference_as_percent_of_the_mean_size": 10.9, "mean_absolute_difference_in_changes_between_members_as_percent_of_their_mean_size": 66.0}, "ωB97M-V against r²SCAN+rVV10": {"on_each_member's_sign": {"agree": 5, "disagree": 0}, "on_each_pair's_order": {"agree": 8, "disagree": 1, "too_close_to_tell": 1}, "mean_difference": 0.066, "mean_absolute_difference_as_percent_of_the_mean_size": 12.4, "mean_absolute_difference_in_changes_between_members_as_percent_of_their_mean_size": 52.6}, "CCSD(T) on a cluster against r²SCAN+rVV10": {"on_each_member's_sign": {"agree": 5, "disagree": 0}, "on_each_pair's_order": {"agree": 8, "disagree": 1, "too_close_to_tell": 1}, "mean_difference": 0.156, "mean_absolute_difference_as_percent_of_the_mean_size": 23.9, "mean_absolute_difference_in_changes_between_members_as_percent_of_their_mean_size": 81.4}, "RPBE against r²SCAN+rVV10": {"on_each_member's_sign": {"agree": 5, "disagree": 0}, "on_each_pair's_order": {"agree": 4, "disagree": 4, "too_close_to_tell": 2}, "mean_difference": 0.284, "mean_absolute_difference_as_percent_of_the_mean_size": 36.0, "mean_absolute_difference_in_changes_between_members_as_percent_of_their_mean_size": 117.5}}}, {"quantity": "the largest rise on the whole way from the reactants to the products, any desorption included, in eV", "methods_and_checks": ["Plane-wave PAW DFT on slabs in the DFT code, with no zero-point terms. A learned potential proposed the structures, r²SCAN+rVV10 converged them, and any other method is a single point on those. Where 17 saddles from the same search were set against experiments, mostly for small molecules on silicon and metals, r²SCAN+rVV10's energy from the gas was off by 0.38 eV on average (70% of their mean size), and too low in 16. Against seven measured activation energies of eliminations from silanes, halodisilanes and germanes in the gas, r²SCAN+rVV10 with zero-point terms was off by 0.18 eV on average (8%), and missed our mark on the changes between like reactions (0.28 eV off, or about 100% of their mean size). On those molecules ωB97M-V (7%) and CCSD(T) (5%) met our marks. The highest step of one atom's removal didn't predict the measured activation energies of eight whole etches of Si and SiO₂, and missed our mark. Three of those, all by halogens or their atoms, had a stage for which no path to a stable product was found, and the other five were off by 0.8 eV on average (about 80%). RPBE has no dispersion term, so can put a state that dispersion binds, as it does a large adsorbed molecule, far too high. The methods' agreement is therefore also counted without it. A value “on a cluster” is a hybrid's on the slab, corrected to the named method on a cluster that is cut from it, and so isn't independent of that hybrid's."], "members": [{"member": "HF", "note": "Its own record lists a doubt. It counts from an adsorbed form off the path, and 0.55 eV of it in r²SCAN+rVV10 is only the rise from there to the path's start. It includes the relay's own desorption.", "r²SCAN+rVV10": 1.24, "CCSD(T) on a cluster": 1.11, "HSE06-D3(BJ)": 1.15, "rev-vdW-DF2": 1.14, "RPBE": 0.94, "ωB97M-V": 1.12}, {"member": "H₂O", "note": "Its own record lists a doubt. It includes the relay's own desorption.", "r²SCAN+rVV10": 1.18, "CCSD(T) on a cluster": 0.99, "HSE06-D3(BJ)": 1.24, "rev-vdW-DF2": 1.23, "RPBE": 1.05, "ωB97M-V": 1.04}, {"member": "NH₃", "note": "Its own record lists a doubt. It counts from an adsorbed form off the path, in which one gas lies 5.7 Å from the nearest of the surface's reacting atoms, and 0.21 eV of it in r²SCAN+rVV10 is only the rise from there to the path's start. In its adsorbed complex a proton is shared or has passed to a base. It includes the relay's own desorption.", "r²SCAN+rVV10": 1.58, "CCSD(T) on a cluster": 1.3, "HSE06-D3(BJ)": 1.56, "rev-vdW-DF2": 1.62, "RPBE": 1.19, "ωB97M-V": 1.39}, {"member": "a group of the surface", "note": "Its own record lists a doubt.", "r²SCAN+rVV10": 0.84, "CCSD(T) on a cluster": 1.09, "HSE06-D3(BJ)": 0.99, "rev-vdW-DF2": 0.87, "RPBE": 1.06, "ωB97M-V": 0.98}, {"member": "none", "note": "Its own record lists a doubt.", "r²SCAN+rVV10": 0.99, "CCSD(T) on a cluster": 1.17, "HSE06-D3(BJ)": 1.11, "rev-vdW-DF2": 0.99, "RPBE": 1.12, "ωB97M-V": 1.05}], "agreement": {"margin": 0.03, "all methods but CCSD(T) on a cluster and RPBE": {"on_each_member's_sign": {"agree": 5, "disagree": 0}, "on_each_pair's_order": {"agree": 8, "disagree": 1, "too_close_to_tell": 1}}, "all methods": {"on_each_member's_sign": {"agree": 5, "disagree": 0}, "on_each_pair's_order": {"agree": 5, "disagree": 5}}, "HSE06-D3(BJ) against r²SCAN+rVV10": {"on_each_member's_sign": {"agree": 5, "disagree": 0}, "on_each_pair's_order": {"agree": 9, "disagree": 1}, "mean_difference": 0.044, "mean_absolute_difference_as_percent_of_the_mean_size": 7.5, "mean_absolute_difference_in_changes_between_members_as_percent_of_their_mean_size": 35.8}, "rev-vdW-DF2 against r²SCAN+rVV10": {"on_each_member's_sign": {"agree": 5, "disagree": 0}, "on_each_pair's_order": {"agree": 9, "disagree": 1}, "mean_difference": 0.004, "mean_absolute_difference_as_percent_of_the_mean_size": 3.8, "mean_absolute_difference_in_changes_between_members_as_percent_of_their_mean_size": 19.7}, "ωB97M-V against r²SCAN+rVV10": {"on_each_member's_sign": {"agree": 5, "disagree": 0}, "on_each_pair's_order": {"agree": 9, "disagree": 0, "too_close_to_tell": 1}, "mean_difference": -0.05, "mean_absolute_difference_as_percent_of_the_mean_size": 11.1, "mean_absolute_difference_in_changes_between_members_as_percent_of_their_mean_size": 49.7}, "CCSD(T) on a cluster against r²SCAN+rVV10": {"on_each_member's_sign": {"agree": 5, "disagree": 0}, "on_each_pair's_order": {"agree": 6, "disagree": 3, "too_close_to_tell": 1}, "mean_difference": -0.034, "mean_absolute_difference_as_percent_of_the_mean_size": 17.7, "mean_absolute_difference_in_changes_between_members_as_percent_of_their_mean_size": 82.7}, "RPBE against r²SCAN+rVV10": {"on_each_member's_sign": {"agree": 5, "disagree": 0}, "on_each_pair's_order": {"agree": 5, "disagree": 4, "too_close_to_tell": 1}, "mean_difference": -0.094, "mean_absolute_difference_as_percent_of_the_mean_size": 20.1, "mean_absolute_difference_in_changes_between_members_as_percent_of_their_mean_size": 95.4}}}, {"quantity": "the saddle's energy from the gas, in eV", "methods_and_checks": ["Plane-wave PAW DFT on slabs in the DFT code, with no zero-point terms. A learned potential proposed the structures, r²SCAN+rVV10 converged them, and any other method is a single point on those. Where 17 saddles from the same search were set against experiments, mostly for small molecules on silicon and metals, r²SCAN+rVV10's energy from the gas was off by 0.38 eV on average (70% of their mean size), and too low in 16. Against seven measured activation energies of eliminations from silanes, halodisilanes and germanes in the gas, r²SCAN+rVV10 with zero-point terms was off by 0.18 eV on average (8%), and missed our mark on the changes between like reactions (0.28 eV off, or about 100% of their mean size). On those molecules ωB97M-V (7%) and CCSD(T) (5%) met our marks. The highest step of one atom's removal didn't predict the measured activation energies of eight whole etches of Si and SiO₂, and missed our mark. Three of those, all by halogens or their atoms, had a stage for which no path to a stable product was found, and the other five were off by 0.8 eV on average (about 80%). RPBE has no dispersion term, so can put a state that dispersion binds, as it does a large adsorbed molecule, far too high. The methods' agreement is therefore also counted without it. A value “on a cluster” is a hybrid's on the slab, corrected to the named method on a cluster that is cut from it, and so isn't independent of that hybrid's."], "members": [{"member": "HF", "note": "Its own record lists a doubt.", "r²SCAN+rVV10": -0.62, "CCSD(T) on a cluster": -0.2, "HSE06-D3(BJ)": -0.32, "rev-vdW-DF2": -0.44, "RPBE": 0.38, "ωB97M-V": -0.36}, {"member": "H₂O", "note": "Its own record lists a doubt.", "r²SCAN+rVV10": -0.83, "CCSD(T) on a cluster": -0.49, "HSE06-D3(BJ)": -0.59, "rev-vdW-DF2": -0.63, "RPBE": 0.2, "ωB97M-V": -0.62}, {"member": "NH₃", "note": "Its own record lists a doubt. In its adsorbed complex a proton is shared or has passed to a base.", "r²SCAN+rVV10": -1.14, "CCSD(T) on a cluster": -0.94, "HSE06-D3(BJ)": -0.89, "rev-vdW-DF2": -0.89, "RPBE": -0.01, "ωB97M-V": -1.01}, {"member": "a group of the surface", "note": "Its own record lists a doubt.", "r²SCAN+rVV10": 0.06, "CCSD(T) on a cluster": 0.39, "HSE06-D3(BJ)": 0.25, "rev-vdW-DF2": 0.13, "RPBE": 0.59, "ωB97M-V": 0.28}, {"member": "none", "note": "Its own record lists a doubt.", "r²SCAN+rVV10": 0.21, "CCSD(T) on a cluster": 0.49, "HSE06-D3(BJ)": 0.37, "rev-vdW-DF2": 0.25, "RPBE": 0.65, "ωB97M-V": 0.35}], "agreement": {"margin": 0.03, "all methods but CCSD(T) on a cluster and RPBE": {"on_each_member's_sign": {"agree": 5, "disagree": 0}, "on_each_pair's_order": {"agree": 10, "disagree": 0}}, "all methods": {"on_each_member's_sign": {"agree": 2, "disagree": 2, "too_close_to_tell": 1}, "on_each_pair's_order": {"agree": 10, "disagree": 0}}, "HSE06-D3(BJ) against r²SCAN+rVV10": {"on_each_member's_sign": {"agree": 5, "disagree": 0}, "on_each_pair's_order": {"agree": 10, "disagree": 0}, "mean_difference": 0.228, "mean_absolute_difference_as_percent_of_the_mean_size": 39.9, "mean_absolute_difference_in_changes_between_members_as_percent_of_their_mean_size": 9.5}, "rev-vdW-DF2 against r²SCAN+rVV10": {"on_each_member's_sign": {"agree": 5, "disagree": 0}, "on_each_pair's_order": {"agree": 10, "disagree": 0}, "mean_difference": 0.148, "mean_absolute_difference_as_percent_of_the_mean_size": 25.9, "mean_absolute_difference_in_changes_between_members_as_percent_of_their_mean_size": 15.3}, "ωB97M-V against r²SCAN+rVV10": {"on_each_member's_sign": {"agree": 5, "disagree": 0}, "on_each_pair's_order": {"agree": 10, "disagree": 0}, "mean_difference": 0.192, "mean_absolute_difference_as_percent_of_the_mean_size": 33.6, "mean_absolute_difference_in_changes_between_members_as_percent_of_their_mean_size": 9.5}, "CCSD(T) on a cluster against r²SCAN+rVV10": {"on_each_member's_sign": {"agree": 5, "disagree": 0}, "on_each_pair's_order": {"agree": 10, "disagree": 0}, "mean_difference": 0.314, "mean_absolute_difference_as_percent_of_the_mean_size": 54.9, "mean_absolute_difference_in_changes_between_members_as_percent_of_their_mean_size": 13.9}, "RPBE against r²SCAN+rVV10": {"on_each_member's_sign": {"agree": 2, "disagree": 2, "too_close_to_tell": 1}, "on_each_pair's_order": {"agree": 10, "disagree": 0}, "mean_difference": 0.826, "mean_absolute_difference_as_percent_of_the_mean_size": 144.4, "mean_absolute_difference_in_changes_between_members_as_percent_of_their_mean_size": 52.4}}}, {"quantity": "the adsorption energy, in eV", "methods_and_checks": ["Plane-wave PAW DFT on slabs in the DFT code, with no zero-point terms. A learned potential proposed the structures, r²SCAN+rVV10 converged them, and any other method is a single point on those. Where 17 saddles from the same search were set against experiments, mostly for small molecules on silicon and metals, r²SCAN+rVV10's energy from the gas was off by 0.38 eV on average (70% of their mean size), and too low in 16. Against seven measured activation energies of eliminations from silanes, halodisilanes and germanes in the gas, r²SCAN+rVV10 with zero-point terms was off by 0.18 eV on average (8%), and missed our mark on the changes between like reactions (0.28 eV off, or about 100% of their mean size). On those molecules ωB97M-V (7%) and CCSD(T) (5%) met our marks. The highest step of one atom's removal didn't predict the measured activation energies of eight whole etches of Si and SiO₂, and missed our mark. Three of those, all by halogens or their atoms, had a stage for which no path to a stable product was found, and the other five were off by 0.8 eV on average (about 80%). RPBE has no dispersion term, so can put a state that dispersion binds, as it does a large adsorbed molecule, far too high. The methods' agreement is therefore also counted without it. A value “on a cluster” is a hybrid's on the slab, corrected to the named method on a cluster that is cut from it, and so isn't independent of that hybrid's."], "members": [{"member": "HF", "note": "Its own record lists a doubt.", "r²SCAN+rVV10": -1.47, "CCSD(T) on a cluster": -1.3, "HSE06-D3(BJ)": -1.26, "rev-vdW-DF2": -1.27, "RPBE": -0.56, "ωB97M-V": -1.34}, {"member": "H₂O", "note": "Its own record lists a doubt.", "r²SCAN+rVV10": -1.41, "CCSD(T) on a cluster": -1.23, "HSE06-D3(BJ)": -1.36, "rev-vdW-DF2": -1.37, "RPBE": -0.85, "ωB97M-V": -1.28}, {"member": "NH₃", "note": "Its own record lists a doubt. In its adsorbed complex a proton is shared or has passed to a base.", "r²SCAN+rVV10": -1.83, "CCSD(T) on a cluster": -1.55, "HSE06-D3(BJ)": -1.76, "rev-vdW-DF2": -1.81, "RPBE": -1.2, "ωB97M-V": -1.62}, {"member": "a group of the surface", "note": "Its own record lists a doubt.", "r²SCAN+rVV10": -0.78, "CCSD(T) on a cluster": -0.69, "HSE06-D3(BJ)": -0.74, "rev-vdW-DF2": -0.74, "RPBE": -0.46, "ωB97M-V": -0.7}, {"member": "none", "note": "Its own record lists a doubt.", "r²SCAN+rVV10": -0.78, "CCSD(T) on a cluster": -0.69, "HSE06-D3(BJ)": -0.74, "rev-vdW-DF2": -0.74, "RPBE": -0.47, "ωB97M-V": -0.7}], "agreement": {"margin": 0.03, "all methods but CCSD(T) on a cluster and RPBE": {"on_each_member's_sign": {"agree": 5, "disagree": 0}, "on_each_pair's_order": {"agree": 8, "disagree": 1, "too_close_to_tell": 1}}, "all methods": {"on_each_member's_sign": {"agree": 5, "disagree": 0}, "on_each_pair's_order": {"agree": 8, "disagree": 1, "too_close_to_tell": 1}}, "HSE06-D3(BJ) against r²SCAN+rVV10": {"on_each_member's_sign": {"agree": 5, "disagree": 0}, "on_each_pair's_order": {"agree": 8, "disagree": 1, "too_close_to_tell": 1}, "mean_difference": 0.082, "mean_absolute_difference_as_percent_of_the_mean_size": 6.5, "mean_absolute_difference_in_changes_between_members_as_percent_of_their_mean_size": 13.3}, "rev-vdW-DF2 against r²SCAN+rVV10": {"on_each_member's_sign": {"agree": 5, "disagree": 0}, "on_each_pair's_order": {"agree": 8, "disagree": 1, "too_close_to_tell": 1}, "mean_difference": 0.068, "mean_absolute_difference_as_percent_of_the_mean_size": 5.4, "mean_absolute_difference_in_changes_between_members_as_percent_of_their_mean_size": 12.9}, "ωB97M-V against r²SCAN+rVV10": {"on_each_member's_sign": {"agree": 5, "disagree": 0}, "on_each_pair's_order": {"agree": 9, "disagree": 0, "too_close_to_tell": 1}, "mean_difference": 0.126, "mean_absolute_difference_as_percent_of_the_mean_size": 10.0, "mean_absolute_difference_in_changes_between_members_as_percent_of_their_mean_size": 11.1}, "CCSD(T) on a cluster against r²SCAN+rVV10": {"on_each_member's_sign": {"agree": 5, "disagree": 0}, "on_each_pair's_order": {"agree": 9, "disagree": 0, "too_close_to_tell": 1}, "mean_difference": 0.162, "mean_absolute_difference_as_percent_of_the_mean_size": 12.9, "mean_absolute_difference_in_changes_between_members_as_percent_of_their_mean_size": 16.8}, "RPBE against r²SCAN+rVV10": {"on_each_member's_sign": {"agree": 5, "disagree": 0}, "on_each_pair's_order": {"agree": 8, "disagree": 1, "too_close_to_tell": 1}, "mean_difference": 0.546, "mean_absolute_difference_as_percent_of_the_mean_size": 43.5, "mean_absolute_difference_in_changes_between_members_as_percent_of_their_mean_size": 54.1}}}, {"quantity": "the reaction energy, in eV", "methods_and_checks": ["Plane-wave PAW DFT on slabs in the DFT code, with no zero-point terms. A learned potential proposed the structures, r²SCAN+rVV10 converged them, and any other method is a single point on those. Where 17 saddles from the same search were set against experiments, mostly for small molecules on silicon and metals, r²SCAN+rVV10's energy from the gas was off by 0.38 eV on average (70% of their mean size), and too low in 16. Against seven measured activation energies of eliminations from silanes, halodisilanes and germanes in the gas, r²SCAN+rVV10 with zero-point terms was off by 0.18 eV on average (8%), and missed our mark on the changes between like reactions (0.28 eV off, or about 100% of their mean size). On those molecules ωB97M-V (7%) and CCSD(T) (5%) met our marks. The highest step of one atom's removal didn't predict the measured activation energies of eight whole etches of Si and SiO₂, and missed our mark. Three of those, all by halogens or their atoms, had a stage for which no path to a stable product was found, and the other five were off by 0.8 eV on average (about 80%). RPBE has no dispersion term, so can put a state that dispersion binds, as it does a large adsorbed molecule, far too high. The methods' agreement is therefore also counted without it. A value “on a cluster” is a hybrid's on the slab, corrected to the named method on a cluster that is cut from it, and so isn't independent of that hybrid's. A relay comes back unchanged, so it can't change this energy. Any differences here only show which forms of the surface and the product each case's search found."], "members": [{"member": "HF", "note": "Its own record lists a doubt. It's to the lowest product found. The path's own is -0.23 eV in r²SCAN+rVV10.", "r²SCAN+rVV10": -0.31, "CCSD(T) on a cluster": -0.3, "HSE06-D3(BJ)": -0.27, "rev-vdW-DF2": -0.27, "RPBE": -0.41, "ωB97M-V": -0.29}, {"member": "H₂O", "note": "Its own record lists a doubt. It's to the lowest product found. The path's own is -0.24 eV in r²SCAN+rVV10.", "r²SCAN+rVV10": -0.31, "CCSD(T) on a cluster": -0.3, "HSE06-D3(BJ)": -0.27, "rev-vdW-DF2": -0.27, "RPBE": -0.41, "ωB97M-V": -0.29}, {"member": "NH₃", "note": "Its own record lists a doubt. In its adsorbed complex a proton is shared or has passed to a base. It's to the lowest product found. The path's own is -0.26 eV in r²SCAN+rVV10.", "r²SCAN+rVV10": -0.31, "CCSD(T) on a cluster": -0.3, "HSE06-D3(BJ)": -0.27, "rev-vdW-DF2": -0.27, "RPBE": -0.41, "ωB97M-V": -0.29}, {"member": "a group of the surface", "note": "Its own record lists a doubt. It's to the lowest product found. The path's own is -0.08 eV in r²SCAN+rVV10.", "r²SCAN+rVV10": -0.31, "CCSD(T) on a cluster": -0.3, "HSE06-D3(BJ)": -0.27, "rev-vdW-DF2": -0.27, "RPBE": -0.41, "ωB97M-V": -0.29}, {"member": "none", "note": "Its own record lists a doubt. It's to the lowest product found. The path's own is -0.25 eV in r²SCAN+rVV10.", "r²SCAN+rVV10": -0.31, "CCSD(T) on a cluster": -0.3, "HSE06-D3(BJ)": -0.27, "rev-vdW-DF2": -0.27, "RPBE": -0.41, "ωB97M-V": -0.29}], "agreement": {"margin": 0.03, "all methods but CCSD(T) on a cluster and RPBE": {"on_each_member's_sign": {"agree": 5, "disagree": 0}, "on_each_pair's_order": {"agree": 0, "disagree": 0, "too_close_to_tell": 10}}, "all methods": {"on_each_member's_sign": {"agree": 5, "disagree": 0}, "on_each_pair's_order": {"agree": 0, "disagree": 0, "too_close_to_tell": 10}}, "HSE06-D3(BJ) against r²SCAN+rVV10": {"on_each_member's_sign": {"agree": 5, "disagree": 0}, "on_each_pair's_order": {"agree": 0, "disagree": 0, "too_close_to_tell": 10}, "mean_difference": 0.04, "mean_absolute_difference_as_percent_of_the_mean_size": 12.9, "mean_absolute_difference_in_changes_between_members_as_percent_of_their_mean_size": null}, "rev-vdW-DF2 against r²SCAN+rVV10": {"on_each_member's_sign": {"agree": 5, "disagree": 0}, "on_each_pair's_order": {"agree": 0, "disagree": 0, "too_close_to_tell": 10}, "mean_difference": 0.04, "mean_absolute_difference_as_percent_of_the_mean_size": 12.9, "mean_absolute_difference_in_changes_between_members_as_percent_of_their_mean_size": null}, "ωB97M-V against r²SCAN+rVV10": {"on_each_member's_sign": {"agree": 5, "disagree": 0}, "on_each_pair's_order": {"agree": 0, "disagree": 0, "too_close_to_tell": 10}, "mean_difference": 0.02, "mean_absolute_difference_as_percent_of_the_mean_size": 6.5, "mean_absolute_difference_in_changes_between_members_as_percent_of_their_mean_size": null}, "CCSD(T) on a cluster against r²SCAN+rVV10": {"on_each_member's_sign": {"agree": 5, "disagree": 0}, "on_each_pair's_order": {"agree": 0, "disagree": 0, "too_close_to_tell": 10}, "mean_difference": 0.01, "mean_absolute_difference_as_percent_of_the_mean_size": 3.2, "mean_absolute_difference_in_changes_between_members_as_percent_of_their_mean_size": null}, "RPBE against r²SCAN+rVV10": {"on_each_member's_sign": {"agree": 5, "disagree": 0}, "on_each_pair's_order": {"agree": 0, "disagree": 0, "too_close_to_tell": 10}, "mean_difference": -0.1, "mean_absolute_difference_as_percent_of_the_mean_size": 32.3, "mean_absolute_difference_in_changes_between_members_as_percent_of_their_mean_size": null}}}]}